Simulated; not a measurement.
{"subject": "Segregation of Ti to the coherent interface of Ir(111) with Ru(0001)", "series": ["Guests at the coherent interface of Ir(111) with Ru(0001), in which the guest changes", "Ti at the interfaces of Ir (fcc), in which the other material or the faces that meet changes"], "method": "Plane-wave PAW r²SCAN, at a cutoff of 570 eV, with no spin–orbit coupling, zero-point energy or entropy. The periodic cell has 120 sites and one guest for every 0.77 nm² of the interface, 9.4 Å from its images. Its size is fixed, and its second interface, whose atoms are held, is 13.3 Å away across the Ir. The learned potential PET-MAD proposed forms at the interface from 16 starts. r²SCAN relaxed 2 of those forms, mostly the likeliest to be lowest. The perfect crystal, in a cell of 108 sites, was searched likewise. The starts had the guest both on sites and in holes, and an atom that it replaces goes to the perfect crystal. A guest beside a vacancy wasn't tried, and a large one may lie lower there. Nor was it tried on the sites of the Ru or inside that, where it may lie lower. Relaxations ran to 0.015 eV/Å, looser than the program's default, on 6 k-points with a Gaussian smearing of 0.25 eV. Each energy is a single point on 36 k-points, at a smearing of 0.15 eV, with a search for lower electronic states, extrapolated to no smearing. In those the program solves a few k-points and interpolates to the rest, which isn't its default, and the search's trials take a coarser mesh. The other cells' meshes are about as dense. The other methods are such single points on r²SCAN's lowest structures, scaled to their own volume of Ir: PBEsol (360 eV, lengths × 0.9959) and RPBE (360 eV, lengths × 1.011). Neighbours are an element's atoms up to 1.25 times as far as its nearest. A segregation energy is a form's energy less that of the guest's lowest form in the perfect crystal, so a negative one means that the interface binds it. Whether the guest would dissolve or precipitate isn't tested.", "known_errors": "In our tests on 6 cases at interfaces, twice the area moved the lowest segregation energy by 0.04 eV on average (8% of the mean size, and at most 0.11 eV), and the change in the work of separation by 0.07 eV on average (8% of the mean size, and at most 0.18 eV). Harder searches on other potentials found a form over 0.05 eV lower, in the bulk or at the interface, in none of 20 random cases, and on the faces in 4 of 20. None of those tests had a compound wire or SiO2. ", "lab_check": "Too few measurements could be compared to pass or fail our segregation energies at interfaces. Against the only one, a loosely measured enthalpy at Al's interface with Al₂O₃, r²SCAN bound the guest too weakly, by 57% of the measured size.", "clean_interface": {"method": "r²SCAN", "surface_cells_of_wire_and_partner": [1, 1], "angle_between_their_shortest_lattice_vectors_deg": 0.0, "wire_strain_percent": 0, "partner_principal_strains_percent": [0.5, 0.5], "wire_thickness_A": 13.3, "partner_thickness_A": 8.5, "wire_atoms_in_a_full_layer": 12, "wire_atoms_added_at_the_interface": 0, "wires_outer_layers": [{"atoms": 12, "spacing_from_the_partners_first_layer_A": 2.17}], "pairs_across_the_interface": {"Ir-Ru": {"shortest_A": 2.68, "within_3.44_A": {"pairs_per_nm2": 46.9, "mean_A": 2.68}}}, "work_of_separation_J_m2": 5.48, "work_of_parting_one_layer_within_the_wire_J_m2": 4.76, "found_by": "learned potentials' searches over translations and the number of the wire's atoms, with the lowest forms relaxed in r²SCAN. The orientation and termination were chosen, and the interface was kept sharp."}, "in_the_perfect_crystal": [{"form": "in place of Ir", "r²SCAN": {"site_without_the_guest": {"neighbours": "12 Ir at a mean 2.72 Å", "Voronoi_volume_A3": 14.2}, "guest_to_neighbours_A": {"Ir": [2.7, 2.7, 2.7, 2.7, 2.7, 2.7, 2.7, 2.71, 2.71, 2.71, 2.71, 2.71]}, "guest_Voronoi_volume_A3": 14.0, "largest_move_of_the_host_A": 0.03, "guest_Bader_charge_e": 1.62}}], "at_the_interface": [{"form": "in place of Ir, 3.3 Å from the plane", "such_places_per_nm2": 15.62, "r²SCAN": {"site_without_the_guest": {"neighbours": "12 Ir at a mean 2.72 Å", "Voronoi_volume_A3": 14.3}, "guest_to_neighbours_A": {"Ir": [2.7, 2.7, 2.7, 2.7, 2.7, 2.7, 2.7, 2.7, 2.7, 2.74, 2.74, 2.74]}, "guest_Voronoi_volume_A3": 14.1, "largest_move_of_the_host_A": 0.02, "guest_Bader_charge_e": 1.61, "segregation_energy_eV": 0.16}}, {"form": "in place of Ir, 1.1 Å from the plane", "such_places_per_nm2": 15.62, "r²SCAN": {"site_without_the_guest": {"neighbours": "3 Ru at a mean 2.68 Å and 9 Ir at a mean 2.73 Å", "Voronoi_volume_A3": 14.1}, "guest_to_neighbours_A": {"Ir": [2.7, 2.7, 2.7, 2.7, 2.7, 2.7, 2.7, 2.7, 2.7], "Ru": [2.72, 2.72, 2.72]}, "guest_Voronoi_volume_A3": 14.0, "largest_move_of_the_host_A": 0.02, "guest_Bader_charge_e": 1.57, "segregation_energy_eV": 0.67}}], "lowest_form": {"segregation_energy_eV": {"r²SCAN": 0.16, "PBEsol": 0.14, "RPBE": 0.14}, "agreement": "The methods agree on the sign. In r²SCAN, PBEsol and RPBE the guest prefers the bulk. They span 0.02 eV, or 12% of the largest."}, "cohesion": {"method": "The cell is parted between its two materials by 13 Å of vacuum, with a dipole correction, and relaxed. The change in the work of separation is the guest's energy on the faces less that in its lowest form at the interface (Rice and Wang's measure), so a positive one strengthens it and a negative one embrittles it. This is ideal brittle parting, with no plasticity, and it matters only as far as the guest gathers there. r²SCAN relaxed 4 of the potential's forms on the faces. The two materials stay joined at the cell's second interface.", "lab_check": "This sort missed its lab check, of the sign of a guest's effect on adhesion. With the guest in the lowest form that counted on either face, r²SCAN (in some cases r²SCAN+rVV10) had the right sign in 12 of 13 cases where it lowers a measured adhesion, and in 6 of 11 where it raises one (3 of 11 before we found values on oxides' faces unsound, and stopped counting them). With the guest kept on the wire's face those were 9 of 13 and 9 of 11. Most of the measurements are loose, and a bare face can be far more reactive than a real one.", "doubts": ["Some of these results are doubtful; see the notes after them."], "with_the_guest_on_the_face_of_the_wire": {"form": "in place of Ir, 2.1 Å beneath the outermost plane of the face of Ir", "r²SCAN": {"site_without_the_guest": {"neighbours": "12 Ir at a mean 2.71 Å", "Voronoi_volume_A3": 14.0}, "guest_to_neighbours_A": {"Ir": [2.61, 2.61, 2.62, 2.69, 2.69, 2.69, 2.69, 2.69, 2.69, 2.76, 2.76, 2.76]}, "guest_Voronoi_volume_A3": 13.7, "largest_move_of_the_host_A": 0.03, "guest_Bader_charge_e": 1.63, "change_in_work_function_eV": -0.07, "segregation_energy_eV": -0.48}, "change_in_work_of_separation_eV_per_guest": {"r²SCAN": -0.63, "PBEsol": -0.55, "RPBE": -0.55}, "at_this_coverage": {"r²SCAN": {"J_m2": -0.13, "percent_of_the_clean_work": -2.4}}, "agreement": "The methods agree on the sign. In r²SCAN, PBEsol and RPBE it lowers the work of separation of the interface. They span 0.08 eV, or 13% of the largest."}, "with_the_guest_on_the_face_of_the_other_material": {"form": "added, 1.8 Å beyond the outermost plane of the face of Ru", "r²SCAN": {"guest_to_neighbours_A": {"Ru": [2.37, 2.37, 2.37]}, "largest_move_of_the_host_A": 0.1, "guest_Bader_charge_e": 1.11, "change_in_work_function_eV": -1.0, "segregation_energy_eV": 2.16}, "change_in_work_of_separation_eV_per_guest": {"r²SCAN": 2.01, "PBEsol": 1.83, "RPBE": 1.88}, "at_this_coverage": {"r²SCAN": {"J_m2": 0.42, "percent_of_the_clean_work": 7.7}}, "agreement": "The methods agree on the sign. In r²SCAN, PBEsol and RPBE it raises the work of this parting, which isn't the easiest. They span 0.18 eV, or 9% of the largest."}, "notes_on_the_results": {"doubts": ["The clean Ir parts more easily within itself, so this isn't where the joint would break, and its own atoms may also gain by staying on the other face."]}}, "structure": {"about": "The lowest form at the interface, relaxed in r²SCAN, in Å, from the guest outwards. The interface is normal to z.", "cell": [[8.156, 4.709, 0.0], [-8.156, 4.709, 0.0], [0.0, 0.0, 21.83]], "atoms": "Ti 0.00 0.00 0.00; Ir -1.35 -2.34 0.00; Ir -2.70 0.00 0.00; Ir 1.35 -2.34 0.00; Ir -1.35 2.34 0.00; Ir 1.35 2.34 0.00; Ir 2.70 0.00 0.00; Ir 0.00 -1.56 -2.20; Ir -1.35 0.78 -2.20; Ir 1.35 0.78 -2.20; Ir -1.36 -0.78 2.25; Ir 1.36 -0.78 2.25; Ir 0.00 1.57 2.25; Ir -2.71 -1.57 -2.21; Ir 2.72 -1.57 -2.21; Ir 0.00 3.14 -2.21; Ir 0.00 -3.13 2.24; Ir -2.71 1.57 2.24; Ir 2.72 1.57 2.24; Ru 1.36 0.79 4.43; Ru 0.00 -1.57 4.42; Ru -1.36 0.79 4.42; Ir -1.35 -0.78 -4.43; Ir 1.36 -0.78 -4.43; Ir 0.00 1.57 -4.43; Ir -1.36 -3.92 -2.21; Ir -4.08 0.79 -2.21; Ir 1.36 -3.92 -2.21; Ir -2.72 3.14 -2.21; Ir 4.08 0.79 -2.21; Ir 2.72 3.14 -2.21; Ir 0.00 -4.71 0.00; Ir -4.08 2.36 0.00; Ir -4.08 -2.35 0.00; Ir -2.72 -3.14 2.25; Ir -4.08 -0.79 2.25; Ir 4.08 -0.79 2.25; Ru 2.72 -1.57 4.44; Ru 0.00 3.14 4.44; Ru -2.72 -1.57 4.44; Ir -5.44 0.00 0.00; Ir 5.44 0.00 0.00; Ir 0.00 -3.15 -4.45; Ir -2.73 1.58 -4.45; Ir 2.73 1.58 -4.45; Ru 4.07 0.78 4.42; Ru 2.71 3.14 4.42; Ru 1.36 -3.92 4.42; Ru -2.72 3.14 4.42; Ru -1.36 -3.92 4.42; Ru -4.08 0.78 4.42; Ir -2.71 -3.14 -4.43; Ir -4.07 -0.78 -4.43; Ir 2.72 -3.14 -4.43; Ir -1.36 3.92 -4.43; Ir 4.08 -0.78 -4.43; Ir 1.36 3.92 -4.43; Ir -5.43 1.57 2.25; Ir 0.00 0.00 -6.64; Ru -1.36 -0.78 6.53; Ru 1.36 -0.78 6.53; Ru 0.00 1.57 6.53; Ir -1.36 -2.35 -6.65; Ir -2.72 0.00 -6.65; Ir 1.36 -2.35 -6.65; Ir -1.36 2.36 -6.65; Ir 2.72 0.00 -6.65; Ir 1.36 2.36 -6.65; Ir -6.80 -0.78 2.25; Ir 6.80 -0.78 2.25; Ru 2.72 1.57 6.53; Ru 0.00 -3.14 6.53; Ru -2.72 1.57 6.53; Ru 4.08 -0.79 6.53; Ru -4.08 -0.79 6.53; Ir -4.08 -2.35 -6.64; Ir 0.00 -4.71 -6.64; Ir -4.08 2.36 -6.64; Ir -5.43 0.00 -6.65; Ir 5.44 0.00 -6.65; Ru 5.44 1.57 6.53; Ru -5.44 1.57 6.53; Ru -1.36 0.78 8.65; Ru 1.36 0.79 8.65; Ru 0.00 -1.57 8.65; Ir 0.00 -1.57 -8.90; Ir -1.36 0.79 -8.90; Ir 1.36 0.79 -8.90; Ru 2.72 -1.57 8.65; Ru -2.72 -1.57 8.65; Ru 0.00 3.14 8.65; Ir -2.72 -1.57 -8.90; Ir 2.72 -1.57 -8.90; Ir 0.00 3.14 -8.90; Ru -6.80 -0.78 6.53; Ru 6.80 -0.78 6.53; Ru -4.08 0.78 8.65; Ru 4.08 0.78 8.65; Ir -1.36 -3.92 -8.90; Ir -4.08 0.79 -8.90; Ir 4.08 0.79 -8.90; Ru -5.44 -1.57 8.65; Ru 5.44 -1.57 8.65; Ir -5.43 -1.57 -8.90; Ir 5.44 -1.57 -8.90; Ru -1.36 -0.78 10.76; Ru 1.36 -0.78 10.76; Ru 0.00 1.57 10.76; Ru 6.80 0.78 8.65; Ru -6.80 0.78 8.65; Ru -2.72 1.57 10.76; Ru 0.00 -3.14 10.76; Ru 2.72 1.57 10.76; Ir -6.79 0.79 -8.90; Ru -2.72 -3.14 10.76; Ru -4.08 -0.78 10.76; Ru 2.72 -3.14 10.76; Ru 4.08 -0.78 10.76; Ru -6.79 -0.78 10.76; Ru 6.80 -0.78 10.76"}, "run_times": ["relaxations with the learned potential PET-MAD, which propose the guest's sites, 3 runs (108 to 120 atoms): 98 to 218 s each on 16 vCPUs (AMD EPYC).", "r²SCAN relaxation, 8 runs (108 to 120 atoms): 135 to 568 s each on 8 vCPUs (AMD EPYC, AMD EPYC 9755, Intel Xeon).", "r²SCAN single point, with a search for lower electronic states, in the DFT code, 4 runs (108 to 120 atoms): 302 to 2,706 s each on 16 vCPUs (AMD EPYC, Intel Xeon).", "r²SCAN single point, with a search for lower electronic states, in the DFT code, 2 runs (108 to 120 atoms): 42 to 90 s each on one H200.", "PBEsol stresses of the perfect crystal, for its lattice, in the DFT code (1 atoms): 5 s on 16 vCPUs (AMD EPYC).", "PBEsol single point, with a search for lower electronic states, in the DFT code, 2 runs (108 atoms): 196 to 236 s each on 8 vCPUs (AMD EPYC, AMD EPYC 9755).", "RPBE stresses of the perfect crystal, for its lattice, in the DFT code (1 atoms): 5 s on 16 vCPUs (AMD EPYC).", "RPBE single point, with a search for lower electronic states, in the DFT code, 2 runs (108 atoms): 175 to 231 s each on 8 vCPUs (AMD EPYC, Intel Xeon).", "PBEsol single point, with a search for lower electronic states, in the DFT code, 2 runs (120 atoms): 397 to 502 s each on 16 vCPUs (Intel Xeon).", "RPBE single point, with a search for lower electronic states, in the DFT code, 2 runs (120 atoms): 327 to 377 s each on 16 vCPUs (AMD EPYC, Intel Xeon).", "r²SCAN relaxation (120 atoms): 16 s on one H200.", "r²SCAN relaxation, 5 runs (120 to 121 atoms): 400 to 906 s each on 16 vCPUs (AMD EPYC, AMD EPYC 9755, Intel Xeon).", "r²SCAN single point, with a search for lower electronic states, in the DFT code, in which at least one calculation stopped for want of memory, 2 runs: 208 to 279 s each on 16 vCPUs (AMD EPYC, AMD EPYC 9755).", "r²SCAN single point, with a search for lower electronic states, in the DFT code, 2 runs (120 to 121 atoms): 2,009 to 2,063 s each on 32 vCPUs (Intel Xeon).", "PBEsol single point, with a search for lower electronic states, in the DFT code, 3 runs (120 to 121 atoms): 30 to 49 s each on one H100.", "RPBE single point, with a search for lower electronic states, in the DFT code, 3 runs (120 to 121 atoms): 32 to 35 s each on one H100."]}